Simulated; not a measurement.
{"formula": "AuInS2", "space_group": "Pnma", "property": "Bader charges", "method": {"name": "r²SCAN+rVV10, with Bader's analysis of the density", "program": "our DFT code", "known_error": "In our tests on over 100 crystals, our DFT code's and VASP's mean charges of an element differed by 0.01 e in the median, and by about 0.3 e at most, in perchlorates, where our DFT code's match a calculation with all the electrons."}, "notes": ["Sites are numbered by element in the order of the structure's list, and are given only where an element's atoms differ by 0.05 e or more.", "A Bader charge is not an oxidation state: in a salt it's usually smaller, and in an alloy it also counts how the atoms share the space.", "Our own script averages the atoms' charges, and gives any maximum of the density on a bond between two like atoms of a non-metal or metalloid to those atoms.", "The values leave out spin–orbit coupling.", "The remaining notes are on the crystal's structure and ground state.", "The gap in r²SCAN+rVV10 is typically 20 to 30% too narrow, by our tests."], "structure": {"cell": {"a": 7.141, "b": 3.701, "c": 14.681}, "sites": [["Au", "4c", 0.0217, 0.25, 0.1103], ["In", "4c", 0.4275, 0.25, 0.8935], ["S", "4c", 0.2431, 0.25, 0.3116], ["S", "4c", 0.3254, 0.25, 0.06]], "relaxed_in": "r²SCAN+rVV10", "starting_structure": "a calculated one from the Alexandria database"}, "values": {"mean_charges_e": {"Au": 0.15, "In": 1.39, "S": -0.77}, "charges_of_unlike_sites_e": {"S1": -0.72, "S2": -0.81}, "mean_basin_volumes_Å3": {"Au": 28.2, "In": 17.4, "S": 25.7}}, "ground_state": {"method": "r²SCAN+rVV10", "program": "our DFT code", "energy_above_hull_meV_per_atom": 86, "magnetic_order": "none"}, "notes_on_the_results": {"notes": ["The remaining notes are on the crystal's structure and ground state.", "The crystal lies 86 meV per atom above another structure of this formula, one from OQMD in space group R-3m."]}, "run_times": {"this_property": ["Our DFT code, r²SCAN+rVV10 single point with Bader charges (16 atoms, 96 k-points): 59 s on 4 vCPUs (Intel Xeon)."]}}